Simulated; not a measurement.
{"formula": "Na6CoCl8", "space_group": "R-3m", "property": "altermagnetism and spin splitting", "method": {"name": "r²SCAN+U (U = 2.3 eV on Co)", "program": "dft", "known_error": "Its classing of a given order agreed with a second analysis for all 137 antiferromagnets in our tests, so it is as sure as the calculated order and structure."}, "notes": ["These values belong to the calculated collinear order, which may well not be the real one, and another order would have others.", "The remaining notes are on the crystal's structure and ground state.", "In our tests on five chlorides and bromides, the gap in r²SCAN with a U was up to 1.5 eV too narrow.", "r²SCAN+U can choose the wrong magnetic order, or give one to a crystal that really has none.", "With a U, an order of the d orbitals can distort a crystal far more than it really does."], "caution": "The crystal's structure or ground state is in some doubt; see the notes after the results.", "structure": {"cell": {"a": 7.878, "c": 19.206}, "sites": [["Na", "9d", 0.5, 0, 0.5], ["Na", "9e", 0.5, 0, 0], ["Co", "3a", 0, 0, 0], ["Cl", "6c", 0, 0, 0.2499], ["Cl", "18h", 0.1497, 0.8503, 0.0745]], "relaxed_in": "r²SCAN+U (U = 2.3 eV on Co)", "starting_structure": "a calculated one, made by putting other elements into a structure from the Materials Project or the Crystallography Open Database and relaxing it with the learned potential PET-OMat"}, "values": {"is_altermagnet": false, "largest_spin_moment_within_a_sphere_μB": 2.7}, "ground_state": {"method": "r²SCAN+U", "program": "dft", "energy_above_hull_meV_per_atom": 2, "magnetic_order": "antiferromagnetic", "kind_of_order_is_decided_in_this_method": false}, "notes_on_the_results": {"notes": ["In the calculated order, spins are opposed in 2/3 of the Co–Co pairs at 7.85 Å and in 2/3 at 7.88 Å. The real crystal's pattern can be another.", "It isn't an altermagnet, since a translation takes one spin's atoms to the other's, which makes the two spins' bands the same at every k-point. None of the orders that were searched is one.", "The remaining notes are on the crystal's structure and ground state.", "The crystal's structure is within 0.1 Å of space group Fm-3m.", "The crystal's relaxation began in space group Fm-3m with 15 atoms in the primitive cell, and didn't keep that symmetry.", "The magnetic order is undecided, since the lowest states are too close to rank with confidence. The spins lie 7.9 Å or more apart and hardly couple, so they would be paramagnetic at all but the lowest temperatures."]}}